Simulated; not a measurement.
{"formula": "Sr2PdAu4Ga3", "space_group": "P-4m2", "property": "Bader charges", "method": {"name": "r²SCAN, with Bader's analysis of the density", "program": "our DFT code", "known_error": "In our tests on over 100 crystals, our DFT code's and VASP's mean charges of an element differed by 0.01 e in the median, and by about 0.3 e at most, in perchlorates, where our DFT code's match a calculation with all the electrons."}, "notes": ["Sites are numbered by element in the order of the structure's list, and are given only where an element's atoms differ by 0.05 e or more.", "A Bader charge is not an oxidation state: in a salt it's usually smaller, and in an alloy it also counts how the atoms share the space.", "Our own script averages the atoms' charges, and gives any maximum of the density on a bond between two like atoms of a non-metal or metalloid to those atoms.", "Electrons between the atoms, as in an electride, count as an atom's unless the density has a maximum there.", "The values leave out spin–orbit coupling."], "values": {"mean_charges_e": {"Sr": 1.45, "Pd": -0.36, "Au": -0.92, "Ga": 0.38}, "charges_of_unlike_sites_e": {"Au1": -0.86, "Au2": -0.85, "Au3": -0.98, "Ga1": 0.32, "Ga2": 0.41}, "mean_basin_volumes_Å3": {"Sr": 18.8, "Pd": 21.1, "Au": 26.2, "Ga": 16.7}}, "structure": {"cell": {"a": 4.453, "c": 10.782}, "sites": [["Sr", "2g", 0, 0.5, 0.2452], ["Pd", "1a", 0, 0, 0], ["Au", "1c", 0.5, 0.5, 0.5], ["Au", "1d", 0, 0, 0.5], ["Au", "2g", 0, 0.5, 0.8582], ["Ga", "1b", 0.5, 0.5, 0], ["Ga", "2g", 0, 0.5, 0.6239]], "relaxed_in": "r²SCAN", "starting_structure": "a calculated one from the Alexandria database"}, "ground_state": {"method": "r²SCAN", "program": "our DFT code", "energy_above_hull_meV_per_atom": 82, "magnetic_order": "none"}, "run_times": {"this_property": ["Our DFT code, r²SCAN single point with Bader charges (10 atoms, 384 k-points): 64 s on 4 vCPUs (Intel Xeon)."]}}